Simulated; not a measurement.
{"formula": "La3NiFeS7", "space_group": "P6_3", "property": "refractive index and optical absorption", "method": {"name": "r²SCAN by independent particles, moved to HSE06's gap, without excitons, local fields, phonons or spin–orbit coupling", "program": "dft", "known_error": "We have no test on magnets, and in our tests on 54 other crystals with direct gaps over 1.2 eV, it missed the refractive index measured below the gap by 3% on average."}, "notes": ["In a magnet one shift for all transitions is crude, and those within an ion's own shell, which colour many such crystals, are missing. r²SCAN misplaces the f levels of La, so the transitions from or to them are unreliable.", "HSE06 can open a false gap in a magnetic chalcogenide, pnictide or intermetallic compound of V, Cr, Fe, Co or Ni that is really a metal, or make a real gap far too wide: in one of our tests three times the measured one.", "The onsets share the error of HSE06's gap. In our tests on 44 magnetic insulators of 3d metals, HSE06 missed the measured gap, mostly an edge of absorption, by 0.7 eV on average, and was usually too wide.", "The remaining notes are on the crystal's structure and ground state.", "r²SCAN can choose the wrong magnetic order, or give one to a crystal that really has none."], "caution": "The crystal's structure or ground state is in some doubt; see the notes after the results.", "structure": {"cell": {"a": 10.166, "c": 6.031}, "sites": [["La", "6c", 0.145, 0.3739, 0], ["Ni", "2a", 0, 0, 0.2918], ["Fe", "2b", "1/3", "2/3", 0.4176], ["S", "2b", "1/3", "2/3", 0.787], ["S", "6c", 0.0877, 0.2238, 0.5509], ["S", "6c", 0.0979, 0.5778, 0.2798]], "relaxed_in": "r²SCAN", "starting_structure": "a calculated one from the Alexandria database"}, "values": {"refractive_index_at_long_wavelengths": 2.62, "electronic_permittivity": 6.84, "refractive_index_at_589_nm": 2.87, "refractive_index_at_589_nm_by_polarisation": {"across c": 2.86, "along c": 2.9}, "birefringence_at_long_wavelengths": 0.012, "birefringence_at_589_nm": 0.036, "abbe_number": null, "onset_of_direct_absorption_at_1_per_μm_eV": 2.48, "onset_above_band_gap_eV": 0.01, "onset_of_direct_absorption_at_10_per_μm_eV": 2.74, "direct_absorption_at_589_nm_per_μm": 0, "efficiency_of_an_ideal_solar_cell_0.5_μm_thick_by_direct_absorption_percent": 12.7}, "ground_state": {"method": "r²SCAN", "program": "dft", "energy_above_hull_meV_per_atom": 0, "magnetic_order": "antiferromagnetic"}, "notes_on_the_results": {"notes": ["Every transition is moved up by 1.03 eV, which makes the least direct gap 2.48 eV, as in HSE06. That is also its band gap.", "The transition across r²SCAN's least direct gap, at M, is weak: its Kane energy 2|p|²/m is 0.03 eV, as a mean over polarisations. The first transition at that point whose mean Kane energy is 1 eV or more lies 1.99 eV higher.", "Up to 9 eV, the mean ε₂, smoothed by 0.1 eV, has peaks of 3.6 at 3.0 eV, 5.7 at 3.8 eV, 7.5 at 5.4 eV and 7.6 at 7.8 eV.", "The mean index rises by 0.4351 from 656 to 486 nm, for an Abbe number of 4.3, which doesn't count, since the crystal absorbs at or near those wavelengths.", "Sunlight (AM1.5G) offers 6.5 mA/cm² above the band gap of 2.48 eV, of which a film 500 nm thick on a mirror, with no reflection at its front, absorbs 6.3. With only the radiative loss of a perfect absorber with that gap, a film's efficiency would be 12.7%.", "The remaining notes are on the crystal's structure and ground state.", "Without a U, the gap in r²SCAN of a compound with moments on an open d shell can be several times too narrow."]}, "run_times": {"this_property": ["HSE06 single point with band energies (24 atoms, 16 k-points, bands at 4 k-points, spin-polarised): 2.9 min on 16 vCPUs (AMD EPYC).", "r²SCAN single point with independent-particle optics (24 atoms, 96 k-points, 302 bands, k·p interpolation between the k-points, spin-polarised): 2.0 min on 16 vCPUs (AMD EPYC).", "r²SCAN single point with independent-particle optics (24 atoms, 96 k-points, 1 k-point for the optics, 127 empty bands, spin-polarised): 2.0 min on 16 vCPUs (AMD EPYC).", "Together these used 1.8 vCPU-hours."]}}